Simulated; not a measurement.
{"formula": "Mg3V2O8", "space_group": "R-3m", "property": "point defect", "of": {"defect": "interstitial H"}, "method": {"name": "HSE06 supercell at one k-point, with the atoms held where r²SCAN left them after a search in PBEsol, and corrected for its size", "program": "VASP 6.6.1, with our DFT code for the band gap and the permittivities, and pydefect 0.10.1 for the correction"}, "notes": ["Charges from +1 to −1 were calculated, in a supercell of 78 atoms whose images lie 9.8 Å apart. There, at one mean-value k-point, away from Γ, VASP relaxed twelve defect structures with PBEsol, and then, with r²SCAN, the best at each charge that the defect held. A relaxation stops, often at its first step in the second functional, once it is predicted to gain under 4 meV more in the first or 8 meV in the second, and that gain is counted. One that runs out of steps may have up to 50 meV left. The size correction (after Kumagai and Oba) uses a static permittivity of 8.4 to 9.3 by axis.", "Only its likeliest places were calculated, so a lower one may have been missed. Only the nearest neighbours are listed, so longer bonds may be left out.", "In such a compound of V, HSE06's gap may be too wide as well as too narrow, and the levels' depths err with it.", "The remaining notes are on the crystal's structure and ground state.", "In our tests on thirteen oxides of pentavalent V, the gap in r²SCAN was from 13% narrower than the measured one to 30% wider, and more often wider."], "caution": "Some of these results are doubtful; see the notes after them.", "structure": {"cell": {"a": 5.992, "c": 13.728}, "sites": [["Mg", "9d", 0.5, 0, 0.5], ["V", "6c", 0, 0, 0.3759], ["O", "6c", 0, 0, 0.2445], ["O", "18h", 0.154, 0.846, 0.5824]], "relaxed_in": "r²SCAN", "starting_structure": "a calculated one from the Materials Project"}, "values": {"host_band_gap_eV": 4.98, "stable_charges": [1, 0], "transition_levels": [{"charges": "+1/0", "above_valence_band_eV": 2.71, "below_conduction_band_eV": 2.26}]}, "ground_state": {"method": "r²SCAN", "program": "our DFT code", "energy_above_hull_meV_per_atom": 19, "magnetic_order": "none"}, "notes_on_the_results": {"notes": ["VASP then ran HSE06 on two of the defect's structures and on the perfect cell, with the atoms held. Those are the states that were stable in r²SCAN or might become so, and the hybrid hasn't tested any other charge. The valence-band top is the perfect cell's highest level, moved by r²SCAN's step from its k-point to the true top, and the gap of 5.0 eV is HSE06's by our DFT code.", "As the Fermi level rises through the gap, the defect's charge goes from +1 to 0. (+1/0) lies 2.71 eV above the valence-band top and 2.26 eV below the conduction-band bottom. No negative state was found to be stable in the gap.", "Counting from the valence-band top, the study from r²SCAN's energies, in the same gap, has (+1/0) at 3.14 eV.", "At a charge of +1, it has 1 O at 1.01 Å. At a charge of 0, with one unpaired electron and 89% of the atoms' spin on one V, it has 1 O at 0.99 Å.", "At a charge of +1, HSE06 leaves a force of 0.8 eV/Å, net of any in the perfect cell, on an atom, so that state might gain up to some tenths of an eV by relaxing.", "The remaining notes are on the crystal's structure and ground state.", "The crystal lies 19 meV per atom above another structure of this formula, one from the Materials Project in space group Cmce."], "on_the_method": {"known_error": "This sort of defect wasn't checked systematically, but donors' levels deeper than 0.1 eV were 0.3 eV from measured ones on average, and anion vacancies' 0.5 eV."}}, "run_times": {"this_property": ["Our DFT code, r²SCAN single point (13 atoms, 4×4×4 k-mesh): 5 s on 4 vCPUs (AMD EPYC).", "Our DFT code, HSE06 single point with band energies (13 atoms, 50 k-points, bands at 4 k-points): 32 s on 16 vCPUs (AMD EPYC).", "Our DFT code, r²SCAN single point with band energies (13 atoms, 5×5×5 k-mesh, bands at 4 k-points): 6 s on 4 vCPUs (AMD EPYC).", "Our DFT code, r²SCAN DFPT Γ-point phonons, permittivity and Born charges with their ground state (13 atoms, 4×4×4 k-mesh, further k-points of its own for the field's response): 18 s on 16 vCPUs (AMD EPYC).", "pydefect, finite-size charge corrections, 13 runs: 2 s each on 4 vCPUs, summing to 26 s.", "Its runs, timed or not, include those on the perfect crystal, and the semilocal search for the defect's structures."]}}